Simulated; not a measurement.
{"material": "amorphous SiO₂/largely crystalline HfO₂ with an oxide layer of 50% Be and 50% Ho, at 10.9×10¹⁴ cations/cm²", "family": "thinner and thicker dipole layers between amorphous silica and largely crystalline hafnia", "design": {"dopant": "Ho", "codopant": "Be", "share": 50, "cations": 12}, "added_cations_1e14_per_cm2": {"Be": 5.44, "Ho": 5.44}, "method": "Learned potentials made this structure. NEP89 quenched the two films, and PET-MAD relaxed them, and then, with every mass set to 25 u, melted the middle of the stack at 5000 K, held it at 3200 K for 4.5 ps, cooled it to 1400 K in 9 ps and then to 100 K, and relaxed it. r²SCAN in our DFT code at 500 eV (PAW, Γ point, dipole correction) then relaxed it for up to 12 steps, towards 0.12 eV/Å. Atoms tagged 0 stayed where the potentials put them, and those tagged 2 moved as one body. The undoped stacks' and crystalline oxides' values were calculated beforehand in our DFT code, with the same PAW files. A threshold shift is the vacuum step of a blank, which is the same stack with a layer of HfO₂, less this stack's. The learned potential is poor for open 4f shells, so it melted Y in place of Ho, and only the DFT relaxation tells the two apart. There Ho is trivalent, with its 4f electrons held in the core, so their levels are left out of the gap. The blank's layer has as many cations as this one. What HSE06 adds to the blank is taken from a blank with eight. No cell was tested for whether bonds still join the silica to the hafnia.", "check_against_measurements": "At this dose the method failed its check. With La, Al and Y, mean shifts from the blank were 0.37 V off, where predicting no shift gives 0.29, though the three came out in the measured order. From the stack with no layer, which wasn't the check's zero, they were 0.20 V off. The measured values were interpolated or scaled from other doses, and the other elements and quantities are unchecked at this one. No measured shift was compared for Be. No measured shift was compared for Ho.", "limits": "There is no silicon channel, gate metal or fixed charge, and the layer was put at the interface by hand. The potentials have no explicit long-range electrostatics. PET-MAD's energies favour large dipoles more than r²SCAN's do, so it probably exaggerates differences between layers. The slab's free faces can set its gap. The melt's height is fixed by an assumed volume for each oxide, which the added thickness mostly repeats.", "note": "This is one small glass. Its step scatters from glass to glass by 0.6 to 1.2 V, depending on the layer, so only the mean of many is a prediction. A state's shares are as our DFT code divides it among the atoms, and another division would give other shares.", "caution": "Some of these results are doubtful; see the notes after them.", "zero_of_the_shifts": "The blank only adds HfO₂ to HfO₂, which should shift nothing, yet its vacuum step lies 0.41 ± 0.05 V from that of the stack with no layer, for an unknown cause. So the zero of these shifts is unsure by about that much, and those from the blank were mostly more negative than the measured ones. This layer's mean shift is negative from the blank and positive from the stack with no layer, so the calculation doesn't show which way it moves a threshold.", "threshold_shift_of_all_cells_V": {"mean": -0.375, "standard_error": 0.075, "cells": 128, "mean_from_the_stack_with_no_layer": 0.035}, "r2SCAN": {"vacuum_step_hafnia_less_silica_eV": 0.077, "slab_gap_eV": 4.161, "highest_filled_state_shares": {"O": 0.95, "Si": 0.0, "Hf": 0.04, "Be": 0.0, "Ho": 0.0}, "lowest_empty_state_shares": {"O": 0.69, "Si": 0.28, "Hf": 0.02, "Be": 0.0, "Ho": 0.02}, "threshold_shift_V": -1.188, "largest_force_left_eV_per_angstrom": 0.275, "dopants": {"Be": {"effective_coordination_number": 3.67, "oxygen_bond_angstrom": 1.636, "share_of_its_oxygens_on_Si": 0.15, "share_of_its_oxygens_on_Hf": 0.8}, "Ho": {"effective_coordination_number": 5.45, "oxygen_bond_angstrom": 2.264, "share_of_its_oxygens_on_Si": 0.45, "share_of_its_oxygens_on_Hf": 0.62}}, "Si_O_Si_bridges": 40, "oxygens_on_one_Si": 16, "O_O_bonds": 0}, "structure_from_the_learned_potentials": {"cell_angstrom": [10.5, 10.5, 29.0], "elements": "O O O Si O Si Si Si O O O O O O Si O Si Si O O O O O O Si O Si O O Si Si Si O Si O O O Si Si O O O O O O O O Si O O O Si O Si O O O O O O Si O Si O Si O Si O Si O Si O O O O O O O Hf O O O O O O Hf Hf Hf O Hf O Hf O O Hf O O O O O O O O O O Hf O O Hf O O O O Hf O Hf Hf O O O O Hf O Hf O O Hf O O O Hf Hf O O Hf Hf Hf Hf O Hf Hf O O Hf O O Be Be O O Be O O O O Ho O O O Be O Ho O O Ho Be Be Ho Ho O Ho", "tags": "101000111111111001111000110001010101111100111011101011100000001001110000112112112122122211111222121211211222112211112222212112211111212222212221111111111111111111111111111", "positions_angstrom": [[3.663, 4.164, 12.981], [4.009, 0.845, 5.655], [1.337, 0.015, 11.841], [4.506, 9.771, 5.77], [3.148, 3.468, 6.122], [2.521, 4.906, 6.718], [3.687, 4.787, 9.615], [8.889, 2.997, 9.129], [5.872, 9.858, 12.525], [1.259, 3.97, 11.952], [7.649, 1.014, 11.497], [9.386, 3.663, 12.708], [1.599, 8.605, 9.878], [8.516, 7.168, 12.598], [1.852, 9.282, 16.789], [4.399, 2.02, 8.015], [7.486, 9.611, 5.961], [3.983, 1.823, 9.579], [3.784, 8.579, 14.869], [2.969, 0.573, 9.826], [9.535, 8.176, 10.205], [7.993, 0.663, 5.82], [10.472, 0.589, 6.204], [8.596, 8.468, 5.547], [7.276, 0.168, 12.85], [7.592, 6.379, 10.226], [9.773, 7.464, 6.103], [3.448, 8.718, 5.058], [9.188, 4.302, 8.232], [2.283, 9.861, 10.72], [3.411, 1.947, 6.717], [8.886, 6.922, 11.051], [0.634, 7.739, 5.213], [10.213, 4.233, 11.454], [2.069, 1.305, 7.375], [3.601, 9.307, 11.56], [2.033, 6.279, 13.133], [10.19, 5.306, 16.349], [2.498, 5.079, 12.232], [7.474, 3.064, 9.888], [2.666, 6.396, 6.01], [0.243, 10.16, 8.6], [8.302, 9.651, 13.612], [3.291, 3.246, 9.943], [2.876, 5.616, 10.739], [9.349, 5.873, 6.03], [5.704, 9.667, 9.816], [5.18, 9.076, 11.253], [5.496, 7.488, 11.3], [8.902, 1.745, 8.098], [5.278, 1.72, 10.542], [9.834, 4.478, 6.743], [5.258, 5.144, 9.895], [6.68, 2.328, 11.094], [10.049, 3.03, 10.312], [1.863, 9.152, 6.899], [10.144, 7.732, 7.679], [6.03, 9.548, 5.188], [9.42, 3.087, 5.938], [0.948, 4.583, 6.892], [9.185, 1.55, 6.498], [3.348, 5.159, 8.076], [6.01, 6.567, 10.039], [7.209, 9.273, 7.524], [2.166, 7.961, 5.784], [7.188, 1.286, 13.987], [0.127, 8.587, 9.064], [8.46, 2.131, 19.053], [1.078, 0.036, 7.26], [4.611, 9.432, 7.367], [5.838, 8.989, 8.322], [5.655, 7.423, 8.71], [3.287, 8.627, 17.385], [4.614, 2.28, 14.244], [1.59, 4.292, 23.889], [3.21, 0.606, 19.531], [0.819, 2.671, 18.3], [4.029, 0.782, 23.939], [5.319, 2.289, 16.308], [7.824, 4.598, 19.28], [1.625, 2.545, 21.932], [2.846, 4.182, 19.455], [1.589, 0.791, 23.886], [6.842, 7.786, 23.89], [0.697, 0.765, 20.341], [5.466, 4.286, 22.416], [0.218, 4.288, 22.414], [8.135, 6.035, 23.514], [5.525, 4.282, 20.317], [6.493, 2.771, 19.403], [9.764, 0.847, 17.054], [9.55, 3.818, 18.719], [7.35, 2.039, 16.242], [4.032, 4.284, 23.94], [5.466, 0.784, 22.417], [9.279, 0.787, 23.942], [5.886, 0.735, 20.276], [1.627, 9.536, 21.932], [9.407, 3.871, 16.554], [9.282, 4.286, 23.939], [5.225, 1.654, 18.193], [0.343, 7.742, 20.14], [9.598, 2.539, 22.124], [2.429, 6.245, 17.923], [4.93, 6.505, 18.35], [8.133, 9.534, 23.515], [9.603, 9.54, 22.126], [4.35, 2.534, 22.126], [6.891, 9.341, 19.776], [5.175, 0.12, 15.786], [6.876, 6.037, 21.93], [9.601, 6.037, 22.12], [2.901, 7.73, 19.882], [1.51, 6.066, 19.722], [7.744, 7.518, 18.977], [8.159, 7.717, 14.538], [8.132, 2.536, 23.516], [4.351, 9.533, 22.124], [6.878, 9.531, 21.933], [6.841, 4.288, 23.886], [1.591, 7.785, 23.883], [3.861, 4.715, 17.673], [1.627, 6.033, 21.927], [8.482, 0.493, 15.58], [5.545, 9.57, 18.298], [4.352, 6.034, 22.123], [0.215, 0.79, 22.416], [5.75, 3.91, 17.625], [0.279, 4.388, 20.258], [5.697, 7.83, 20.435], [1.932, 9.531, 19.929], [2.007, 2.323, 19.84], [9.283, 7.784, 23.936], [8.645, 9.974, 19.024], [0.218, 7.786, 22.411], [5.47, 7.784, 22.416], [2.882, 6.034, 23.512], [2.881, 2.536, 23.515], [4.031, 7.784, 23.94], [6.432, 6.106, 19.671], [2.883, 9.533, 23.514], [6.875, 2.535, 21.934], [6.838, 0.785, 23.886], [5.113, 8.738, 16.396], [9.232, 6.304, 15.471], [9.842, 1.612, 14.546], [5.577, 5.783, 15.23], [5.305, 3.636, 13.432], [2.12, 0.156, 15.968], [4.194, 5.771, 15.869], [9.122, 0.824, 18.477], [8.357, 8.994, 16.131], [2.065, 2.038, 14.0], [6.416, 3.285, 12.355], [6.329, 7.259, 15.232], [2.379, 6.707, 15.176], [3.344, 3.052, 16.606], [1.086, 4.908, 15.681], [10.259, 5.828, 17.943], [4.814, 0.434, 19.04], [9.98, 5.71, 10.927], [3.59, 0.122, 14.205], [6.113, 4.465, 14.6], [0.943, 8.178, 16.043], [8.0, 3.36, 14.396], [3.276, 2.944, 13.88], [3.531, 7.347, 18.479], [0.41, 1.764, 12.663], [1.017, 2.203, 16.158], [0.999, 9.53, 18.158], [9.587, 8.211, 18.028]]}, "structure_after_r2SCAN": {"cell_angstrom": [10.5, 10.5, 29.0], "elements": "O O O Si O Si Si Si O O O O O O Si O Si Si O O O O O O Si O Si O O Si Si Si O Si O O O Si Si O O O O O O O O Si O O O Si O Si O O O O O O Si O Si O Si O Si O Si O Si O O O O O O O Hf O O O O O O Hf Hf Hf O Hf O Hf O O Hf O O O O O O O O O O Hf O O Hf O O O O Hf O Hf Hf O O O O Hf O Hf O O Hf O O O Hf Hf O O Hf Hf Hf Hf O Hf Hf O O Hf O O Be Be O O Be O O O O Ho O O O Be O Ho O O Ho Be Be Ho Ho O Ho", "tags": "101000111111111001111000110001010101111100111011101011100000001001110000112112112122122211111222121211211222112211112222212112211111212222212221111111111111111111111111111", "positions_angstrom": [[3.534, 4.22, 13.026], [4.009, 0.845, 5.655], [1.404, -0.017, 11.843], [4.506, 9.771, 5.77], [3.148, 3.468, 6.122], [2.521, 4.906, 6.718], [3.695, 4.765, 9.606], [8.838, 2.998, 9.11], [5.844, 9.863, 12.46], [1.214, 3.902, 11.809], [7.624, 1.085, 11.493], [9.311, 3.748, 12.642], [1.601, 8.579, 9.832], [8.486, 7.173, 12.458], [1.609, 9.192, 16.355], [4.399, 2.02, 8.015], [7.486, 9.611, 5.961], [3.955, 1.799, 9.564], [3.55, 8.539, 14.436], [2.943, 0.545, 9.776], [9.516, 8.202, 10.16], [7.993, 0.663, 5.82], [10.472, 0.589, 6.204], [8.596, 8.468, 5.547], [7.194, 0.224, 12.823], [7.608, 6.343, 10.112], [9.773, 7.464, 6.103], [3.448, 8.718, 5.058], [9.188, 4.302, 8.232], [2.29, 9.823, 10.677], [3.411, 1.947, 6.717], [8.888, 6.904, 10.942], [0.634, 7.739, 5.213], [10.176, 4.248, 11.397], [2.069, 1.305, 7.375], [3.611, 9.262, 11.48], [1.742, 6.269, 12.897], [10.03, 5.235, 16.042], [2.404, 5.04, 12.169], [7.388, 3.06, 9.783], [2.666, 6.396, 6.01], [0.243, 10.16, 8.6], [8.253, 9.711, 13.503], [3.28, 3.226, 9.92], [2.883, 5.596, 10.704], [9.349, 5.873, 6.03], [5.727, 9.662, 9.801], [5.196, 9.039, 11.221], [5.534, 7.456, 11.279], [8.902, 1.745, 8.098], [5.25, 1.659, 10.502], [9.834, 4.478, 6.743], [5.267, 5.117, 9.858], [6.625, 2.344, 11.022], [9.96, 2.985, 10.306], [1.863, 9.152, 6.899], [10.144, 7.732, 7.679], [6.03, 9.548, 5.188], [9.42, 3.087, 5.938], [0.948, 4.583, 6.892], [9.185, 1.55, 6.498], [3.348, 5.159, 8.076], [6.022, 6.536, 10.009], [7.209, 9.273, 7.524], [2.166, 7.961, 5.784], [7.003, 1.327, 13.97], [0.126, 8.586, 9.048], [8.332, 1.96, 18.876], [1.078, 0.036, 7.26], [4.611, 9.432, 7.367], [5.838, 8.989, 8.322], [5.655, 7.423, 8.71], [3.033, 8.486, 16.924], [4.449, 2.14, 13.872], [1.27, 4.159, 23.408], [2.906, 0.477, 19.134], [0.69, 2.671, 17.862], [3.709, 0.65, 23.458], [5.244, 2.152, 15.846], [7.587, 4.45, 18.814], [1.306, 2.412, 21.451], [2.624, 4.05, 18.999], [1.269, 0.659, 23.404], [6.522, 7.653, 23.409], [0.236, 0.672, 19.725], [5.147, 4.153, 21.935], [-0.101, 4.156, 21.933], [7.815, 5.902, 23.033], [5.28, 4.111, 19.843], [6.282, 2.624, 18.929], [9.712, 0.784, 16.918], [9.293, 3.611, 18.334], [7.227, 1.936, 16.276], [3.712, 4.152, 23.459], [5.147, 0.651, 21.936], [8.96, 0.655, 23.46], [5.613, 0.624, 19.773], [1.308, 9.404, 21.45], [9.205, 3.811, 16.187], [8.963, 4.154, 23.458], [4.794, 1.622, 17.736], [0.07, 7.606, 19.7], [9.278, 2.407, 21.643], [2.198, 6.121, 17.451], [4.645, 6.344, 17.992], [7.813, 9.402, 23.034], [9.283, 9.407, 21.645], [4.03, 2.402, 21.645], [6.618, 9.222, 19.311], [4.97, 0.03, 15.366], [6.557, 5.904, 21.449], [9.281, 5.904, 21.639], [2.623, 7.599, 19.42], [1.243, 5.906, 19.236], [7.451, 7.378, 18.517], [8.047, 7.724, 14.353], [7.812, 2.404, 23.035], [4.032, 9.401, 21.642], [6.558, 9.398, 21.452], [6.522, 4.156, 23.405], [1.271, 7.653, 23.402], [3.685, 4.609, 17.236], [1.308, 5.901, 21.446], [8.38, 0.462, 15.555], [5.271, 9.489, 17.831], [4.032, 5.902, 21.642], [-0.104, 0.657, 21.935], [5.539, 3.816, 17.218], [0.035, 4.221, 19.824], [5.422, 7.711, 19.962], [1.686, 9.359, 19.474], [1.77, 2.23, 19.423], [8.963, 7.652, 23.455], [8.468, 9.802, 18.762], [-0.101, 7.653, 21.93], [5.15, 7.651, 21.935], [2.563, 5.901, 23.031], [2.562, 2.403, 23.034], [3.712, 7.651, 23.459], [6.183, 5.96, 19.25], [2.563, 9.4, 23.033], [6.555, 2.402, 21.452], [6.519, 0.652, 23.405], [4.867, 8.644, 15.925], [9.031, 6.277, 15.282], [9.659, 1.582, 14.348], [5.459, 5.689, 14.955], [5.109, 3.536, 13.247], [1.93, 0.104, 15.631], [4.078, 5.832, 15.541], [9.325, 0.649, 18.568], [8.137, 8.959, 15.97], [1.885, 2.044, 13.791], [6.322, 3.347, 12.219], [6.203, 7.174, 14.868], [2.198, 6.659, 14.897], [3.197, 3.136, 15.814], [0.894, 4.853, 15.333], [10.105, 5.722, 17.635], [4.53, 0.345, 18.56], [9.986, 5.704, 10.792], [3.323, 0.114, 13.819], [5.941, 4.25, 14.517], [0.713, 8.159, 15.514], [7.93, 3.342, 14.271], [3.12, 2.998, 14.159], [3.274, 7.21, 18.032], [0.294, 1.733, 12.504], [0.825, 2.098, 15.814], [0.752, 9.334, 17.73], [9.327, 8.053, 17.74]]}, "notes_on_the_results": {"known_limit": "Where our DFT code holds a lanthanide's 4f shell in the core, it uses pslibrary's PAW files with an added f projector. That projector was set by agreement with VASP, so a repeat in VASP isn't wholly independent. "}, "run_times": ["melt and quench of 2 cells with the learned potential PET-MAD, 64 runs (171 atoms): 2,297 to 5,352 s each on 4 vCPUs (AMD EPYC, Intel Xeon).", "r²SCAN relaxation in our DFT code, 128 runs (171 atoms): 134 to 730 s each on 16 vCPUs (AMD EPYC, Intel Xeon).", "HSE06 single point in our DFT code, 4 runs (171 atoms): 404 to 484 s each on 16 vCPUs (AMD EPYC)."]}